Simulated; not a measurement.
{"formula": "Zr3Al3C5", "space_group": "P6_3/mmc", "property": "electron–phonon coupling and superconductivity", "method": {"name": "An attempt at harmonic phonons and their coupling to the electrons by linear response in r²SCAN, without spin–orbit coupling", "program": "dft", "known_error": "In our tests, several metals that have been made had an imaginary phonon in PBEsol, and of the 48 that didn't, three had one in r²SCAN."}, "values": {"electron_phonon_coupling_lambda": null, "superconducting_temperature_K": null}, "structure": {"cell": {"a": 3.348, "c": 27.638}, "sites": [["Zr", "2a", 0, 0, 0], ["Zr", "4f", "1/3", "2/3", 0.5955], ["Al", "2b", 0, 0, 0.25], ["Al", "4f", "1/3", "2/3", 0.1774], ["C", "2c", "1/3", "2/3", 0.25], ["C", "4e", 0, 0, 0.1525], ["C", "4f", "1/3", "2/3", 0.0502]], "relaxed_in": "r²SCAN", "starting_structure": "a calculated one from the Materials Project"}, "ground_state": {"method": "r²SCAN", "program": "dft", "energy_above_hull_meV_per_atom": 0, "magnetic_order": "none"}, "notes_on_the_results": {"notes": ["No value is given. In r²SCAN it has an imaginary harmonic phonon, of 6.8i meV at q = (0.5, 0, 0) in the reciprocal axes of the cell that is given. The crystal may distort, or be held by its atoms' own motion, or the functional may be wrong. In that phonon, Al has 79% of the atoms' mean square displacement and C 20%. That displacement is 89% along c and 11% in the plane of a and b. Of the mean square motion between Al and its nearest neighbours (C), 1% is along the bonds and the rest across them. The run stops at the first phonon past about 2.5i meV, so any that it hadn't reached may be more strongly imaginary."]}, "run_times": {"this_property": ["r²SCAN single point (22 atoms, 49 k-points): 8 s on 4 vCPUs (AMD EPYC).", "r²SCAN single point (22 atoms, 450 k-points): 10 s on 16 vCPUs (AMD EPYC).", "r²SCAN relaxation (22 atoms, 242 k-points, 3 steps): 8 s on 16 vCPUs (AMD EPYC).", "r²SCAN DFPT electron–phonon coupling with its ground state, Boltzmann resistivity and Eliashberg equations, stopped early after an imaginary phonon (22 atoms, 128 k-points, 16-point q-mesh): 27 min on 60 vCPUs (Intel Xeon).", "Together these used 27 vCPU-hours."]}}